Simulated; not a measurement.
{"formula": "Rh3Zn3Ga", "space_group": "Cmmm", "property": "optical response and colour of a metal", "method": {"name": "r²SCAN", "program": "dft", "known_error": "In our tests on 21 metals, its reflectance near 633 nm missed the measured one by 4 percentage points in the median, but by 19 to 28 in copper, TiN and AuAl₂, and in an earlier test by 38 in VN."}, "notes": ["The spectrum is that of independent particles, without local fields or spin–orbit coupling. The free electrons' damping isn't calculated, but taken as 0.1 eV. The transitions between bands are smeared by 0.1 eV, and their lifetimes, which would smooth peaks and dips, are left out.", "A reflectance is a flat surface's at normal incidence, and the colour is that of its mirror reflection in daylight. They and ε are means over polarisations. The film is free-standing and has that mean ε, and the sunlight is AM1.5G. The sphere is far smaller than the wavelength, and a value for a range is a mean over photon energy.", "The lowest plasmon is taken as the first energy at which ε₁ rises through zero with an ε₂ under 2, or under 5 if that zero is sharp. The strongest peak of energy loss can lie far higher. Over 8 eV ε₁ often grazes zero, so the plasmon can be many eV wide, and another zero could have counted. Its energy hasn't been tested against measurement."], "values": {"unscreened_plasma_energy_of_free_electrons_eV": 5.25, "least_unscreened_plasma_energy_over_polarisations_eV": 4.95, "polarisation_of_plasmon_and_onset": "along c", "lowest_plasmon_eV": 13.88, "interband_onset_eV": null, "reflectance_percent": {"450 nm": 49, "550 nm": 53, "633 nm": 55, "650 nm": 54}, "permittivity_at_633_nm": {"ε1": -2.8, "ε2": 19}, "interband_ε2": {"0.5 eV": 22, "0.75 eV": 16, "1 eV": 17, "1.25 eV": 18, "1.5 eV": 19, "2 eV": 18, "3 eV": 9.8, "5 eV": 6.6}, "plasmonic_quality_−ε1/ε2_at_633_nm": 0.15, "colour_CIELAB": {"L*": 78, "a*": 1, "b*": 4, "C*": 4}, "sunlight_absorbed_by_an_opaque_piece_percent": 42, "daylight_through_a_10_nm_film_percent": 29, "width_of_hyperbolic_range_eV": 0.0, "absorption_of_a_small_sphere_in_water_um2_per_um3": {"400 to 700 nm": 20, "700 to 1350 nm": 7.2}, "mean_interband_ε2_from_800_to_2500_nm": 18}, "structure": {"cell": {"a": 8.284, "b": 8.43, "c": 5.846}, "sites": [["Rh", "4k", 0, 0, 0.2474], ["Rh", "8m", 0.25, 0.25, 0.2523], ["Zn", "4g", 0.2616, 0, 0], ["Zn", "4h", 0.2638, 0, 0.5], ["Zn", "4i", 0, 0.2616, 0], ["Ga", "4j", 0, 0.2452, 0.5]], "relaxed_in": "r²SCAN", "starting_structure": "a calculated one from the Alexandria database"}, "ground_state": {"method": "r²SCAN", "program": "dft", "energy_above_hull_meV_per_atom": 64, "magnetic_order": "none"}, "notes_on_the_results": {"notes": ["The free electrons' plasma energy is 5.25 eV (4.9 along a, 5.0 along b and 5.8 along c). The plasmon is given for light polarised along c, where the crystal conducts best. That polarisation's ε₁ first rises through zero at 1.70 eV, but with an ε₂ of 11 that is too damped to count as a plasmon. The lowest zero that is sharp, or has little loss, is the plasmon at 13.88 eV.", "Up to 8 eV, the mean ε₂ of the transitions between bands has local peaks of 20 at 1.8 eV and 8.5 at 5.4 eV. For light polarised along c, the ε₂ of the transitions between bands is already over 1 at 0.3 eV, the lowest energy that is looked at, so no onset is given. A clear window, in which it stays under 1 just above the plasmon, is looked for only where the plasmon lies under 5 eV.", "At 633 nm, by axis, ε is −4.1 + 22i along a, −6.2 + 21i along b and 1.9 + 13i along c. Depending on the polarisation, it reflects 59% along a, 61% along b and 44% along c, a contrast of 16 points by the unrounded values.", "The absorption of a small sphere of it in water has no strong, clear peak between 0.5 and 5 eV, but rises to 43 μm² per μm³ by 5 eV. The sphere's plasmon needs ε₁ near −3.5 and a small ε₂.", "From 1.10 eV to 2.85 eV, ε₁ is negative for one polarisation and positive for another, and that is the widest of several such stretches. But to count as hyperbolic it has to be larger in size than ε₂ in both, and no such range is 0.05 eV wide. Within that stretch it comes nearest at 2.60 eV, where ε is −5.4 + 13i along a, −2.6 + 10i along b and 2.5 + 13i along c."]}, "run_times": {"this_property": ["r²SCAN single point with independent-particle optics (14 atoms, 288 k-points, 195 bands, k·p interpolation between the k-points): 7.5 min on 4 vCPUs (Intel Xeon)."]}}